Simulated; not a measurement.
{"material": "amorphous Si₇₆Y₂₄ oxynitride with 69% N", "family": "silicate glasses and oxynitrides", "design": {"base": "Si", "second": "Y", "second_percent": 24, "third": null, "third_percent": 0, "fourth": null, "fourth_percent": 0, "nitrogen": 69}, "nominal_atomic_percent": {"N": 40.22, "O": 18.07, "Si": 31.7, "Y": 10.01}, "method": "One cell of this glass, which learned potentials quenched from the melt and DFT then relaxed. One cell's values scatter about the glass's. Springs kept the hot anions from pairing. So fast a quench leaves more disorder than a real glass has, and the composition may really crystallise or unmix. VASP then calculated the cells in r²SCAN+rVV10 at one k-point, without spin. A cell counts as relaxed if no force is over 0.15 eV/Å. A learned potential proposes how the ions follow a strain or a field, and directions in which it slides are pinned. That can leave one cell's modulus a fifth too high. The moduli are Voigt's averages, an upper bound. Neighbours are counted within 1.32 times the cation's usual distance to its three nearest anions, and their means are over the cations. The mean bond length averages each kind of bond's median. The formation energy is from the elements' crystals and molecules, whose runs had their own cutoff and k-meshes, with no correction. The electrons' responses are plain r²SCAN's. The spectrum is of independent electrons on a finer mesh, with the empty bands raised by HSE06's shift. Tauc's line is fitted where α is 30,000 to 200,000 per cm, and no gap is given where it ends well below the cells' lowest transitions. The index is at 633 nm, from ε∞ in a finite field, with that spectrum's dispersion.", "check_against_measurements": {"summary": "Against measurements on dense films and bulk glasses of oxides and oxynitrides, this method's mean error, and its root-mean-square error in a change, were: density 1% low and 5% (45 cases); Young's modulus 18% low and 21% (29 cases); index 1% high and 3% (34 cases); dielectric constant κ 3% low and 37% (76 cases); Tauc gap 13% low and 23% (31 cases, and 1 with no value). Over amorphous materials of all sorts, they were 1% high and 2% for 50 bond lengths, and 1% high and 13% for 53 coordination numbers. No formation energy or thermal conductivity was compared.", "properties": {"density": {"bar": "met", "least_change_taken_as_resolved": "12%"}, "Young's modulus": {"bar": "missed, with an error in a change of 21% (23% among films), against a bar of 11% and 64% for predicting no change", "least_change_taken_as_resolved": "26%"}, "refractive index": {"bar": "missed, with an error in a change of 4.1% among films, against a bar of 3.5% and 19% for predicting no change", "least_change_taken_as_resolved": "7%"}, "dielectric constant κ": {"bar": "missed, with an error in a change of 37% (45% among films), against a bar of 15% and 90% for predicting no change", "least_change_taken_as_resolved": "45%"}, "Tauc gap": {"bar": "missed, with an error in a change of 23%, against a bar of 9% and 39% for predicting no change", "least_change_taken_as_resolved": "26%"}, "mean bond length": {"bar": "missed, with an error in a change of 2.7% among films, against a bar of 2% and 22% for predicting no change", "least_change_taken_as_resolved": "4%"}, "mean coordination number": {"bar": "missed, with an error in a change of 13% (15% among films), against a bar of 10% and 69% for predicting no change", "least_change_taken_as_resolved": "17%"}}}, "atoms_in_the_cell": {"N": 40, "O": 19, "Si": 32, "Y": 10}, "density_g_per_cm3": 3.661, "youngs_modulus_gpa": 155.271, "mean_coordination": 4.524, "mean_bond_length_angstrom": 1.909, "formation_energy_ev_per_atom": -1.865, "bulk_modulus_gpa": 116.811, "shear_modulus_gpa": 60.726, "failures": [], "structure_from_the_learned_potential": {"cubic_cell_side_angstrom": 10.641, "positions_angstrom": {"N": [[8.353, 3.284, 4.691], [1.051, 8.026, 8.292], [3.723, 7.968, 9.194], [3.463, 4.775, 3.564], [0.86, 1.45, 0.93], [8.226, 5.156, 6.675], [8.65, 2.543, 7.375], [0.818, 10.292, 3.071], [8.93, 8.523, 2.383], [2.216, 5.934, 6.633], [2.674, 10.071, 7.627], [10.329, 7.101, 6.176], [0.101, 3.963, 5.919], [3.33, 1.062, 2.204], [4.035, 4.425, 8.387], [4.672, 8.627, 5.67], [8.44, 10.392, 7.678], [0.835, 5.088, 2.39], [3.294, 8.94, 2.899], [5.507, 5.172, 0.999], [5.442, 10.596, 3.264], [2.646, 3.526, 1.074], [8.081, 6.663, 0.473], [7.838, 7.947, 7.129], [4.768, 10.075, 0.444], [9.932, 9.916, 0.694], [1.993, 2.597, 9.133], [5.299, 2.55, 1.979], [2.683, 3.094, 6.24], [4.93, 5.077, 6.01], [6.155, 9.131, 8.906], [1.513, 2.617, 3.568], [4.913, 2.539, 4.718], [9.594, 6.167, 8.744], [8.65, 5.955, 3.669], [1.833, 8.714, 5.45], [7.832, 3.782, 2.018], [0.346, 1.234, 5.726], [0.131, 7.289, 0.447], [3.878, 0.349, 5.425]], "O": [[9.029, 0.817, 2.734], [7.813, 1.423, 9.739], [6.721, 6.075, 8.807], [10.613, 3.628, 10.393], [7.955, 4.126, 9.771], [6.501, 7.191, 2.552], [6.14, 4.636, 3.582], [4.402, 2.244, 10.141], [5.319, 7.494, 0.444], [4.617, 1.93, 7.649], [0.982, 7.56, 3.125], [7.324, 8.123, 4.638], [2.703, 6.678, 1.331], [10.359, 0.867, 9.118], [1.541, 5.685, 9.496], [8.76, 8.569, 9.697], [6.808, 10.371, 5.571], [1.746, 9.898, 10.097], [9.345, 9.629, 5.246]], "Si": [[5.307, 10.034, 4.918], [6.519, 6.544, 1.024], [7.98, 7.445, 3.322], [0.428, 0.123, 10.478], [3.231, 9.545, 6.148], [4.975, 8.717, 10.081], [1.753, 8.936, 3.646], [3.582, 2.839, 8.745], [1.373, 2.866, 0.04], [9.79, 10.06, 2.375], [8.145, 5.736, 9.676], [6.19, 3.985, 1.93], [2.136, 4.072, 2.716], [9.021, 6.588, 7.102], [1.11, 6.608, 1.711], [7.826, 9.037, 8.499], [4.843, 1.559, 3.315], [0.403, 6.856, 9.453], [4.188, 10.096, 2.06], [3.394, 4.766, 6.766], [7.94, 9.096, 5.801], [1.521, 1.168, 2.568], [2.389, 8.993, 8.859], [3.886, 2.361, 1.075], [8.826, 1.215, 8.411], [7.967, 4.44, 3.576], [1.121, 2.655, 5.356], [9.037, 3.739, 6.175], [9.262, 8.197, 0.63], [3.947, 1.92, 6.04], [4.776, 4.275, 4.523], [1.287, 7.322, 6.642]], "Y": [[0.265, 10.102, 6.878], [6.67, 4.057, 7.844], [0.076, 5.72, 4.439], [3.672, 5.842, 10.206], [8.839, 1.136, 4.906], [5.808, 0.64, 9.389], [5.502, 7.271, 7.253], [8.992, 2.524, 0.72], [4.231, 6.849, 2.91], [0.604, 4.149, 8.186]]}}, "structure_relaxed_by_dft": {"cubic_cell_side_angstrom": 10.635, "positions_angstrom": {"N": [[8.415, 3.292, 4.656], [1.058, 8.023, 8.282], [3.705, 7.922, 9.236], [3.49, 4.771, 3.55], [0.862, 1.445, 0.926], [8.249, 5.126, 6.691], [8.637, 2.51, 7.333], [0.79, 10.309, 3.081], [8.901, 8.532, 2.38], [2.293, 5.986, 6.574], [2.788, 10.025, 7.635], [10.332, 7.079, 6.186], [0.123, 3.961, 5.937], [3.323, 1.077, 2.204], [4.038, 4.425, 8.376], [4.694, 8.597, 5.609], [8.363, 10.342, 7.657], [0.848, 5.094, 2.403], [3.25, 8.963, 2.896], [5.527, 5.155, 0.986], [5.448, 10.573, 3.226], [2.656, 3.533, 1.063], [8.062, 6.675, 0.485], [7.827, 7.921, 7.141], [4.713, 10.082, 0.423], [9.935, 9.897, 0.694], [1.98, 2.593, 9.123], [5.313, 2.537, 1.948], [2.703, 3.101, 6.214], [4.963, 5.038, 6.002], [6.136, 9.064, 8.937], [1.519, 2.624, 3.568], [4.929, 2.521, 4.694], [9.586, 6.173, 8.755], [8.625, 5.977, 3.687], [1.828, 8.724, 5.45], [7.86, 3.781, 2.003], [0.378, 1.244, 5.738], [0.138, 7.28, 0.458], [3.895, 0.332, 5.413]], "O": [[8.999, 0.834, 2.69], [7.708, 1.419, 9.669], [6.717, 6.055, 8.804], [10.604, 3.621, 10.397], [7.967, 4.116, 9.768], [6.485, 7.185, 2.604], [6.164, 4.602, 3.565], [4.396, 2.238, 10.11], [5.292, 7.502, 0.524], [4.602, 1.938, 7.62], [0.963, 7.561, 3.145], [7.358, 8.217, 4.661], [2.714, 6.686, 1.366], [10.28, 0.848, 9.112], [1.537, 5.675, 9.475], [8.773, 8.565, 9.701], [6.799, 10.426, 5.577], [1.728, 9.918, 10.044], [9.372, 9.658, 5.299]], "Si": [[5.334, 10.021, 4.879], [6.506, 6.544, 1.062], [7.967, 7.478, 3.363], [0.412, 0.129, 10.466], [3.262, 9.516, 6.121], [4.946, 8.69, 10.117], [1.721, 8.956, 3.656], [3.567, 2.845, 8.724], [1.375, 2.861, 0.045], [9.769, 10.061, 2.361], [8.142, 5.735, 9.689], [6.215, 3.966, 1.906], [2.151, 4.079, 2.717], [9.013, 6.576, 7.103], [1.115, 6.617, 1.722], [7.796, 8.985, 8.527], [4.861, 1.549, 3.286], [0.408, 6.862, 9.45], [4.161, 10.096, 2.044], [3.411, 4.765, 6.75], [7.947, 9.166, 5.889], [1.513, 1.18, 2.571], [2.404, 8.967, 8.859], [3.891, 2.358, 1.06], [8.754, 1.189, 8.374], [7.978, 4.446, 3.56], [1.141, 2.672, 5.356], [9.046, 3.724, 6.161], [9.254, 8.185, 0.645], [3.953, 1.91, 6.004], [4.8, 4.257, 4.508], [1.3, 7.328, 6.633]], "Y": [[0.289, 10.122, 6.899], [6.658, 4.039, 7.858], [0.048, 5.71, 4.438], [3.664, 5.81, 10.248], [8.868, 1.141, 4.842], [5.722, 0.598, 9.274], [5.459, 7.252, 7.282], [8.943, 2.504, 0.664], [4.217, 6.899, 2.997], [0.536, 4.136, 8.214]]}}, "run_times": ["melt and quench on the learned potential PET-MAD-S 1.6 (with VASP's single points, to correct its pressure), 6 runs (98 to 103 atoms): 7,266 to 7,664 s each on 4 vCPUs (AMD EPYC).", "r²SCAN+rVV10 relaxation in VASP, 6 runs (98 to 103 atoms): 281 to 465 s each on 16 vCPUs (AMD EPYC).", "r²SCAN response to a field in VASP, 4 runs (98 to 101 atoms): 688 to 1,427 s each on 16 vCPUs (AMD EPYC, Intel Xeon).", "r²SCAN+rVV10 force constants in VASP, 4 runs (98 to 101 atoms): 373 to 849 s each on 16 vCPUs (AMD EPYC, Intel Xeon).", "r²SCAN+rVV10 elastic constants in VASP, 6 runs (98 to 103 atoms): 628 to 1,081 s each on 16 vCPUs (AMD EPYC, Intel Xeon).", "HSE06 levels in VASP, 4 runs (98 to 101 atoms): 132 to 226 s each on 16 vCPUs (AMD EPYC, Intel Xeon).", "r²SCAN optical spectrum in VASP, 4 runs (98 to 101 atoms): 661 to 890 s each on 16 vCPUs (AMD EPYC)."]}